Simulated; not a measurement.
{"formula": "B6As", "space_group": "R-3m", "property": "electric field gradients and quadrupole couplings", "method": {"name": "r²SCAN", "program": "dft", "known_error": "In our tests on 74 crystals, 83 quadrupole couplings of various elements lay typically 10% from the measured ones, and within 25% four times in five, though small ones can be far off."}, "notes": ["The gradients are for atoms at rest. Vzz is the tensor's principal value of largest size. A coupling is the size of eQVzz/h, for the isotope's tabulated quadrupole moment Q (Stone, IAEA, INDC(NDS)-0833, 2021). A site's number counts its element's sites in the structure's order.", "The remaining notes are on the crystal's structure and ground state.", "The gap in r²SCAN is typically 20 to 30% too narrow, by our tests."], "values": {"sites": {"B1": {"Vzz_1e21_V_per_m2": -1.26, "asymmetry": 0.25, "isotope": "11B", "quadrupole_coupling_size_MHz": 1.24, "highest_NQR_line_MHz": 0.627}, "B2": {"Vzz_1e21_V_per_m2": 0.3, "asymmetry": 0.6, "isotope": "11B", "quadrupole_coupling_size_MHz": 0.291, "highest_NQR_line_MHz": 0.154}, "As": {"Vzz_1e21_V_per_m2": 19.6, "asymmetry": 0.0, "Vzz_axis": "along c", "isotope": "75As", "quadrupole_coupling_size_MHz": 147, "highest_NQR_line_MHz": 73.6}}}, "structure": {"cell": {"a": 6.132, "c": 11.897}, "sites": [["B", "18h", 0.1033, 0.8967, 0.3816], ["B", "18h", 0.1503, 0.8497, 0.5279], ["As", "6c", 0, 0, 0.1004]], "relaxed_in": "r²SCAN", "starting_structure": "a calculated one from the Materials Project"}, "ground_state": {"method": "r²SCAN", "program": "dft", "energy_above_hull_meV_per_atom": 0, "magnetic_order": "none"}, "notes_on_the_results": {"notes": ["By Löwdin's projections, As's p orbital along the axis of Vzz holds 0.96 electrons, and the two across it 1.06 each on average. These counts move charge from anions to cations, so they compare only between sites with like neighbours, and to about 0.03 electron. So small an imbalance says little about the gradient."]}, "run_times": {"this_property": ["r²SCAN single point with electric field gradients (14 atoms, 7×7×7 k-mesh): 7 s on 4 vCPUs (Intel Xeon).", "r²SCAN single point (14 atoms, 7×7×7 k-mesh): 7 s on 4 vCPUs (AMD EPYC).", "Together these used 56 vCPU-seconds."]}}